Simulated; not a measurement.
{"property": "charge levels of a point defect", "host": "zinc-blende GaSb", "formula": "GaSb", "space_group": "F-43m", "defect": "an interstitial H", "symbol": "H_i", "method": "The defects' values and the gaps are calculated by DFT, and not measured. The main ones are the hybrid HSE06's, with r²SCAN's beside them where those were obtained. The program is the DFT code, a plane-wave PAW code, at 420 eV, with one mean-value k-point in each supercell. In every functional the cell is held at r²SCAN's lattice, and the host's sites and the distances between them are r²SCAN's. At each charge r²SCAN relaxed many starts in the small cell (sites, bonds made or broken, spins and random moves), and the best of those in the main cell. HSE06 then relaxed the best few at the charges that might be stable, with further starts where a carrier might settle on one atom. In the main cell the lowest states' energies add r²SCAN's change from that k-point to a 2×2×2 mesh. Charged cells have Kumagai and Oba's correction (Phys. Rev. B 89, 195205), by our own code, with the static permittivity. Band edges are the perfect crystal's in the same functional, a hybrid's from a coarse mesh plus r²SCAN's change to a fine one, and they aren't shifted to the measured gap. As a check of the size, r²SCAN's lowest structures were relaxed again in the large cell. There is no spin–orbit coupling, dispersion term or vibrational energy. Each run's spin is collinear and fixed. Open shells with no net spin were tried only on dangling bonds in a covalent crystal, or where some moments had turned over by themselves. Holes on separate anions were mostly tried only with parallel spins, so their net spin is undecided.", "known_error": "Against 60 measured levels of pairs, most of them in Si and none a deep one in an oxide, this method's HSE06 missed by 0.09 eV on average and by at most 0.42, so close levels or spins may be in the wrong order, and 14 of the 60 came out metastable or at or beyond a band's edge. Against 18 measured binding energies HSE06 missed by 0.21 eV on average and by at most 0.74, nearly always binding too strongly. Other functionals' values weren't checked against measurements. Levels in wide-gap oxides and nitrides are probably less sure, since they move with the share of exact exchange. The large cell moved about 95% of r²SCAN's levels and bindings by 0.09 eV or less, though it tends to move a layered host's further. Searching 61 defects again, with three times the random moves, found a lower state in HSE06 for 5 of them, by 0.2 to 0.5 eV, and at 7 of 183 stable charges.", "definitions": "Each charge has the lowest sites, shape and spin that were found for it, so a level may join states on unlike sites. Levels are thermodynamic. Stable charges, structures and unlabelled values are HSE06's. A level at or just beyond an edge is of a localised state, and may lie inside the real gap, above all where HSE06's is too narrow. Another functional's values are for the same charges, from its own valence band, and may lie outside its own gap. They're left out where no such state was obtained in it, or its lowest isn't counted. A state isn't counted if a carrier has over 30% of its weight spread on the far half of the atoms, so shallow, hydrogen-like levels are missing, and such a donor or acceptor shows as charged across the gap. Nor is one in which the host breaks down at an extreme charge, by joining its anions with more holes than the parts bring or by further atoms leaving their sites, though most that have a milder charge's shape do count, as do most pairs with v_O at +2. Such states weren't searched in full. A state's energy is its cell's less the perfect cell's, with its electrons exchanged at the valence band's top and no reservoir for its atoms. Its nearest atoms are in Å from its middle. An atom's moment is the spin in its share of the cell, which can be a neighbour's dangling bond's. A small v is a vacancy.", "notes_with_values_in_HSE06_unless_they_name_another_method": ["Some of these results are doubtful; see the notes after them."], "band_gap_eV": {"HSE06": 0.76, "r2SCAN": 0.41}, "stable_charges_in_HSE06": [1, -1], "charge_transition_levels": [{"transition": "(+1/-1)", "above_valence_band_eV": {"HSE06": 0.49, "r2SCAN": 0.3, "r2SCAN_in_the_large_cell": 0.31}, "below_conduction_band_in_HSE06_eV": 0.27}], "levels_of_metastable_charges_between": [{"transition": "(0/-1)", "above_valence_band_eV": {"HSE06": 0.17, "r2SCAN": 0.05, "r2SCAN_in_the_large_cell": 0.05}, "below_conduction_band_in_HSE06_eV": 0.59}], "states": [{"method": "HSE06, with r²SCAN's change to the finer mesh in its energy", "charge": 1, "stable_for_fermi_levels_eV": [0.0, 0.49], "net_spin_μB": 0, "structure": "One H lies between the sites, with 1 Sb at 1.75 Å and 1 Ga at 1.82 Å. Of the host's other atoms, these have drawn apart: Ga–Sb from 2.66 to 3.57 Å.", "energy_eV": {"HSE06": -14.97}, "of_which_Kumagai_Oba_correction_eV": 0.072, "nearest_atoms": ["H 0.00 0.00 0.00", "Sb 1.02 0.99 1.02", "Ga -1.05 -1.06 -1.04", "Sb -2.35 0.79 -2.35", "Sb 0.81 -2.37 -2.34", "Sb -2.35 -2.37 0.81", "Ga 2.39 2.37 -0.80", "Ga -0.81 2.37 2.40", "Ga 2.39 -0.84 2.40"]}, {"method": "HSE06, with r²SCAN's change to the finer mesh in its energy", "charge": 0, "stable_for_fermi_levels_eV": null, "net_spin_μB": 1, "structure": "One H lies between the sites, with 1 Ga at 1.65 Å and 1 Sb at 1.96 Å. Of the host's other atoms, these have drawn apart: Ga–Sb from 2.66 to 3.61 Å. Its largest moments, in μB, are 0.37 on Sb, 0.12 on H and 0.10 on Ga.", "energy_eV": {"HSE06": -14.168}, "of_which_Kumagai_Oba_correction_eV": 0}, {"method": "HSE06, with r²SCAN's change to the finer mesh in its energy", "charge": -1, "stable_for_fermi_levels_eV": [0.49, 0.76], "net_spin_μB": 0, "structure": "One Ga lies between the sites, with 1 H at 1.63 Å and 4 Sb at 2.62 to 3.36 Å. One H lies between the sites, with 1 Ga at 1.63 Å. A 4-fold site of Ga is empty, 1.00 Å from the Ga and 2.63 Å from the H. Those two atoms are 1.63 Å apart.", "energy_eV": {"HSE06": -13.998}, "of_which_Kumagai_Oba_correction_eV": 0.066, "nearest_atoms": ["Ga -0.12 0.12 -0.12", "H 0.82 -0.82 0.82", "Sb -2.06 2.06 -2.06", "Sb 0.88 -0.88 -2.32", "Sb -2.32 -0.88 0.88", "Sb 0.88 2.32 0.88", "Ga 2.38 -2.38 -0.74", "Ga -0.74 -2.38 2.38", "Ga 2.38 0.74 2.38", "Sb 0.83 -3.88 0.83", "Sb 3.88 -0.83 0.83", "Sb 0.83 -0.83 3.88"], "next_state_found": {"method": "HSE06", "higher_by_eV": {"HSE06": 0.47}, "net_spin_μB": 0, "structure": "One H lies between the sites, with 1 Sb at 1.89 Å."}}], "search": {"charges_tried": [-3, -2, -1, 0, 1, 2, 3], "r2SCAN_relaxations_in_the_small_cell": 341, "r2SCAN_relaxations_in_the_main_cell": 28, "HSE06_relaxations": 7}, "host_crystal": {"lattice": "relaxed in r²SCAN", "primitive_cell_Å": ["3.0663 -3.0663 0.0000", "-3.0662 0.0000 -3.0659", "3.0663 3.0663 0.0000"], "atoms_Å": ["Ga 3.0663 3.0663 0.0000", "Sb 1.5332 -1.5332 -1.5330"], "static_permittivity_in_r2SCAN_xx_yy_zz": [16.8, 16.8, 16.8], "supercells": {"small": {"atoms": 64, "nearest_image_Å": 12.3}, "main": {"atoms": 216, "nearest_image_Å": 18.4, "matrix": [[3, 6, 3], [3, 0, 3], [3, 0, -3]], "k_point": [0.23, -0.23, -0.25]}, "large": {"atoms": 384, "nearest_image_Å": 24.5}}}, "notes_on_the_results": {"notes_with_values_in_HSE06_unless_they_name_another_method": ["H_i(-1) has more of the host's atoms off their sites than at +1, so its further carriers may be held by the rearranged host as much as by the defect."]}, "run_times": ["search of many r²SCAN relaxations, four at a time, in the small cell, 7 runs (65 atoms): 836 to 3,016 s each on 16 vCPUs (AMD EPYC).", "r²SCAN relaxation, in the main cell, 24 runs: 6 to 22 s each on one H100.", "r²SCAN relaxation, in the main cell, 5 runs: 223 to 549 s each on 16 vCPUs (AMD EPYC).", "HSE06 band edges, in the primitive cell (2 atoms): 10 s on 32 vCPUs (AMD EPYC).", "r²SCAN band edges, in the primitive cell, 2 runs (2 atoms): 6 to 26 s each on 32 vCPUs (AMD EPYC).", "HSE06 relaxation, in the main cell, 8 runs: 19 to 53 s each on one H100.", "r²SCAN single point, in the main cell on 2×2×2 k-points, 10 runs: 12 to 25 s each on one H100.", "r²SCAN single point, in the main cell, 4 runs: 5 to 9 s each on one H100.", "r²SCAN relaxation, in the large cell, 4 runs: 14 to 32 s each on one H100."]}